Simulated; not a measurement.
{"formula": "Nb2Rh3Zn", "space_group": "P4/mmm", "property": "relaxed structure and formation energy", "method": {"name": "r²SCAN", "program": "dft", "known_error": "On alloys and other crystals with few anions or none in our tests, it missed measured formation enthalpies by 0.05 eV per atom and volumes by 1.5% on average. Its competing phases and elements may have used any of our builds. Put on one zero, their energies agreed within 0.13 meV per atom in nine of ten, but about one magnetic run in fifty ended in another state."}, "notes": ["A learned potential took the relaxation's first steps, and DFT finished it. No distortion of lower symmetry was looked for, except any that an order of spins or orbitals brings, so the crystal may be unstable against one.", "The hull is built from a list of measured and predicted phases of these elements, in the same method. Most of those were relaxed by a learned potential and then loosely by DFT, which in a few left the potential's cell as it was.", "In our tests the cohesive energies of 22 transition metals missed by 0.4 eV per atom on average, and a compound carries its elements' errors in proportion.", "The states at the Fermi level are averaged over about 0.1 eV.", "A label such as Rh1 counts that element's sites, in the structure's order.", "The formation energy is relative to bcc Nb, fcc Rh and hcp Zn.", "Our list of phases has no other structure of this formula, so none was compared."], "structure": {"cell": {"a": 2.903, "c": 10.613}, "sites": [["Nb", "2g", 0, 0, 0.1789], ["Rh", "1c", 0.5, 0.5, 0], ["Rh", "2h", 0.5, 0.5, 0.3481], ["Zn", "1b", 0, 0, 0.5]], "relaxed_in": "r²SCAN", "before_relaxation": {"source": "a calculated one from the Alexandria database", "space_group": "P4/mmm", "cell": {"a": 2.943, "c": 10.634}, "sites": [["Nb", "2g", 0, 0, 0.1784], ["Rh", "1c", 0.5, 0.5, 0], ["Rh", "2h", 0.5, 0.5, 0.3471], ["Zn", "1b", 0, 0, 0.5]]}}, "values": {"formation_energy_eV_per_atom": -0.478, "energy_above_hull_meV_per_atom": 69, "cohesive_energy_eV_per_atom": 5.59, "band_gap_eV": 0.0, "states_at_fermi_level_per_eV_per_atom": 0.74, "unenhanced_sommerfeld_coefficient_mJ_per_K2_per_mol_of_atoms": 1.74, "density_g_per_cm3": 10.4, "volume_Å3_per_atom": 14.9, "magnetic_order": "none", "dimensions_of_bonding": 3, "is_polar": false, "nearest_neighbours_Å": {"Rh–Zn": 2.61, "Nb–Rh": 2.73}, "neighbours": {"Nb": "8 Rh (4 at 2.73 and 4 at 2.80 Å) and 4 Nb at 2.90 Å [cuboctahedron]", "Rh1": "8 Nb at 2.80 Å and 4 Rh at 2.90 Å [cuboctahedron]", "Rh2": "4 Zn at 2.61 Å, 4 Nb at 2.73 Å and 4 Rh at 2.90 Å", "Zn": "8 Rh at 2.61 Å and 4 Zn at 2.90 Å [distorted cuboctahedron]"}, "shortest_distances_of_other_pairs_Å": {"Nb–Zn": 3.41}, "lowest_mixture_of_other_formulas": [{"formula": "NbRh2Zn", "space_group": "I4/mmm", "share_of_atoms": 0.667, "formation_energy_eV_per_atom": -0.595, "structure_is_from": "OQMD"}, {"formula": "NbRh", "space_group": "P4/mmm", "share_of_atoms": 0.333, "formation_energy_eV_per_atom": -0.452, "structure_is_from": "the Materials Project"}], "energy_above_that_mixture_meV_per_atom": 69}, "notes_on_the_results": {"notes": ["No lower state came from starting with parallel or opposed spins. The first, coarse run had moments, which died in the relaxation."]}, "run_times": {"relaxation_and_ground_state": ["The learned potential PET-MAD, first guess at the structure, which DFT may not use (6 atoms): 15 s on 4 vCPUs (AMD EPYC).", "r²SCAN single point, 12 runs: from 6 s (6 atoms, 128 k-points, spin-polarised) to 31 s (12 atoms, 200 k-points, spin-polarised, light settings) on 4 vCPUs, summing to 2.8 min.", "r²SCAN relaxation, 3 runs (6 atoms): from 8 s (400 k-points, spin-polarised, 5 steps) to 10 s (972 k-points, 5 steps) on 16 vCPUs (AMD EPYC), summing to 27 s.", "r²SCAN single point with band energies (6 atoms, 484 k-points, bands at 241 k-points): 18 s on 4 vCPUs (Intel Xeon).", "Together these used 21 vCPU-minutes."]}}